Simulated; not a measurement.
{"formula": "LuNiSb", "space_group": "F-43m", "property": "orbital make-up of the electronic states", "method": {"name": "r²SCAN, with Löwdin's projections of the states", "program": "our DFT code", "known_error": "In our tests on 61 crystals, our DFT code and VASP agreed within 0.05 eV on a centre and 1 point on a share nine times in ten, but another choice of orbitals often changes a share by 10 to 60% of itself, and typically moves a centre by 0.1 eV, or by 0.3 for an early metal's d and 0.7 for a metal's p."}, "notes": ["Our DFT code projects the states on free atoms' orbitals, made orthogonal by Löwdin's method, and our own script averages over energy, so counts and shares are approximate.", "A shell's centre is the mean energy of the middle 80% of its filled states, over all its element's atoms, and its marks are the means around their 10% and 90% points. Its count includes its share of the bonds, so a formally empty shell has one too.", "Energies are from the valence-band top, and states are counted down to −12 eV, or −17 for Lu 5d, Sb 5s and Sb 5p. A shell may have gaps between its marks, so its centre is a mean and needn't be a level. Weight in a distant band can pull a mark far out, and the centre too.", "The shares of the highest filled and the lowest empty state are means over any states that are degenerate with them. Those within 0.3 eV can differ, since a flatter band nearby can outweigh that state.", "The rest of the states lies in shells that aren't named, such as most elements' outer s, or in no orbital, as between the atoms. Most metals' empty p shells aren't projected on, so their neighbours' counts and shares take in part of that weight.", "The d shell of Lu is wide enough to take in part of the neighbours' states, so its weight in the filled states can be too high.", "r²SCAN puts Lu's filled 4f levels too high, so their centre is too shallow.", "These states are calculated without spin–orbit coupling, which would split Lu 4f and Sb 5p."], "caution": "The crystal's structure or ground state is in some doubt; see the notes after the results.", "structure": {"cell": {"a": 6.225}, "sites": [["Lu", "4a", 0, 0, 0], ["Ni", "4c", 0.25, 0.25, 0.25], ["Sb", "4b", 0.5, 0.5, 0.5]], "relaxed_in": "r²SCAN", "starting_structure": "a measured one from the Crystallography Open Database"}, "values": {"filled_shells": {"Lu 5d": {"electrons_per_atom": 2.4, "centre_eV": -3.08, "lower_mark_eV": null, "upper_mark_eV": -0.9}, "Lu 4f": {"electrons_per_atom": 14.0, "centre_eV": -4.91, "lower_mark_eV": -5.0, "upper_mark_eV": -4.9}, "Ni 3d": {"electrons_per_atom": 8.9, "centre_eV": -2.06, "lower_mark_eV": -3.4, "upper_mark_eV": -1.3}, "Sb 5s": {"electrons_per_atom": 1.4, "centre_eV": -10.28, "lower_mark_eV": -11.0, "upper_mark_eV": -7.8}, "Sb 5p": {"electrons_per_atom": 3.7, "centre_eV": -3.62, "lower_mark_eV": -5.5, "upper_mark_eV": -1.2}}, "shares_within_0.3_eV_of_the_valence_band_top_percent": {"Lu 5d": 62, "Sb 5p": 20, "Ni 3d": 12, "the rest": 6}, "shares_within_0.3_eV_of_the_conduction_band_bottom_percent": {"Lu 5d": 45, "Ni 3d": 37, "Sb 5p": 13, "the rest": 5}, "shares_of_the_highest_filled_state_percent": {"Lu 5d": 75, "Sb 5p": 15, "Ni 3d": 3, "the rest": 7}, "shares_of_the_lowest_empty_state_percent": {"Ni 3d": 43, "Lu 5d": 43, "Sb 5p": 11, "the rest": 3}}, "ground_state": {"method": "r²SCAN", "program": "our DFT code", "energy_above_hull_meV_per_atom": 0, "magnetic_order": "none"}, "notes_on_the_results": {"notes": ["Part of Lu 5d lies far down, among the s bands, which pull its lower mark down to −8.5 eV, so that isn't given as a value.", "The remaining notes are on the crystal's structure and ground state.", "Without spin–orbit coupling, a narrow gap in r²SCAN of a compound of Sb, Te, Hg or Tl can be too wide as well as too narrow."]}, "run_times": {"this_property": ["Our DFT code, r²SCAN single point with density of states (3 atoms, 8×8×8 k-mesh, 16×16×16 k-mesh for the density of states): 16 s on 4 vCPUs (AMD EPYC)."]}}